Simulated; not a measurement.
{"formula": "FePdAu2", "space_group": "P4/mmm", "property": "relaxed structure and formation energy", "method": {"name": "r²SCAN", "program": "our DFT code", "known_error": "On magnetic metals in our tests, it missed measured formation enthalpies by 0.08 eV per atom and volumes by 2% on average. Its competing phases and elements may have used any of our builds. Put on one zero, their energies agreed within 0.13 meV per atom in nine of ten, but about one magnetic run in fifty ended in another state."}, "notes": ["A learned potential took the relaxation's first steps, and DFT finished it. No distortion of lower symmetry was looked for, except any that an order of spins or orbitals brings, so the crystal may be unstable against one.", "The values with spin–orbit coupling rest on a further run, with no atom moved and the spins started along c. All the others leave it out. In our tests on six compounds, our DFT code and VASP differed by 0.01 eV per atom on average in the coupling's effect on the formation energy.", "The hull is built from a list of measured and predicted phases of these elements, in the same method. Most of those were relaxed by a learned potential and then loosely by DFT, which in a few left the potential's cell as it was.", "In our tests the cohesive energies of 22 transition metals missed by 0.4 eV per atom on average, and a compound carries its elements' errors in proportion.", "The states at the Fermi level are averaged over about 0.1 eV.", "The formation energy is relative to ferromagnetic bcc Fe, fcc Pd (ferromagnetic in r²SCAN, unlike the real metal; the moments lower that metal by about 10 meV per Pd atom) and fcc Au.", "Our list of phases has no other structure of this formula, so none was compared.", "r²SCAN puts the magnetic metals Cr, Fe and Co too low in energy beside many of their compounds, so one that has been made can seem unstable, most of all where that element is among its competing phases. In our tests, the formation energies of CoSb, Co₂P, Zr₂Co, HfCo₂, FeGe, FeSi and Cr₃Si lay about 0.1 to 0.2 eV per atom above measured ones, but those of Pt's alloys with Cr or Fe (CrPt₃, FePt, FePt₃ and Fe₃Pt) lay about as far below.", "r²SCAN can give a metal moments that are too large, or that the real one lacks, and can choose the wrong order."], "values": {"formation_energy_eV_per_atom": -0.032, "energy_above_hull_meV_per_atom": 57, "cohesive_energy_eV_per_atom": 3.93, "band_gap_eV": 0.0, "states_at_fermi_level_per_eV_per_atom": 0.45, "unenhanced_sommerfeld_coefficient_mJ_per_K2_per_mol_of_atoms": 1.05, "density_g_per_cm3": 14.78, "volume_Å3_per_atom": 15.62, "magnetic_order": "ferromagnetic", "kind_of_order_is_decided_in_this_method": true, "net_moment_μB_per_formula_unit": 3.38, "formation_energy_with_spin_orbit_eV_per_atom": -0.048, "band_gap_with_spin_orbit_eV": 0.0, "states_at_fermi_level_with_spin_orbit_per_eV_per_atom": 0.47, "dimensions_of_bonding": 3, "is_polar": false, "nearest_neighbours_Å": {"Fe–Au": 2.73, "Pd–Au": 2.84}, "neighbours": {"Fe": "8 Au at 2.73 Å and 4 Fe at 2.86 Å [cuboctahedron]", "Pd": "8 Au at 2.84 Å and 4 Pd at 2.86 Å [cuboctahedron]", "Au": "4 Fe at 2.73 Å, 4 Pd at 2.84 Å and 4 Au at 2.86 Å [cuboctahedron]"}, "shortest_distances_of_other_pairs_Å": {"Fe–Pd": 3.83}, "lowest_mixture_of_other_formulas": [{"formula": "PdAu3", "space_group": "P4/mmm", "share_of_atoms": 0.6, "formation_energy_eV_per_atom": -0.094, "structure_is_by_analogy": true}, {"formula": "FePd2Au", "space_group": "P4/mmm", "share_of_atoms": 0.2, "formation_energy_eV_per_atom": -0.16, "structure_is_from": "OQMD"}, {"formula": "Fe", "share_of_atoms": 0.2}], "energy_above_that_mixture_meV_per_atom": 57}, "structure": {"cell": {"a": 2.856, "c": 7.658}, "sites": [["Fe", "1a", 0, 0, 0], ["Pd", "1b", 0, 0, 0.5], ["Au", "2h", 0.5, 0.5, 0.2389]], "relaxed_in": "r²SCAN", "before_relaxation": {"source": "a calculated one from the Alexandria database", "space_group": "P4/mmm", "cell": {"a": 2.897, "c": 7.611}, "sites": [["Fe", "1a", 0, 0, 0], ["Pd", "1b", 0, 0, 0.5], ["Au", "2h", 0.5, 0.5, 0.2374]]}}, "run_times": {"relaxation_and_ground_state": ["The learned potential PET-OMat, first guess at the structure, which DFT may not use (4 atoms): 11 s on 4 vCPUs (Intel Xeon).", "Our DFT code, r²SCAN single point, 10 runs: from 5 s (4 atoms, 128 k-points, spin-polarised) to 31 s (8 atoms, 384 k-points, spin-polarised, light settings) on 4 vCPUs (AMD EPYC), summing to 2.0 min.", "Our DFT code, r²SCAN single point, 5 runs (spin-polarised): from 10 s (8 atoms, 720 k-points) to 26 s (16 atoms, 360 k-points) on 16 vCPUs (AMD EPYC), summing to 86 s.", "Our DFT code, r²SCAN relaxation (4 atoms, 588 k-points, spin-polarised, 5 steps): 16 s on 4 vCPUs (AMD EPYC).", "Our DFT code, r²SCAN relaxation, 4 runs (spin-polarised): from 14 s (4 atoms, 3,380 k-points, 4 steps) to 49 s (16 atoms, 168 k-points, 7 steps) on 16 vCPUs (AMD EPYC), summing to 96 s.", "Our DFT code, r²SCAN single point, 2 runs (8 atoms, spin-polarised, light settings): 35 s (384 k-points) and 39 s (400 k-points) on 4 vCPUs (AMD EPYC).", "Our DFT code, r²SCAN single point with band energies (4 atoms, 3,468 k-points, bands at 288 k-points, spin-polarised): 17 s on 16 vCPUs (AMD EPYC).", "Our DFT code, r²SCAN single point with density of states (4 atoms, 2,250 k-points, spin-polarised): 25 s on 4 vCPUs (AMD EPYC).", "Our DFT code, r²SCAN+SOC single point with density of states (4 atoms, 2,250 k-points): 26 s on 16 vCPUs (AMD EPYC).", "Together these used 76 vCPU-minutes."]}}